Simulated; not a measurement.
{"material": "amorphous SiO₂/largely crystalline HfO₂ with an oxide layer of 75% Ge and 25% In", "family": "dipole layers between amorphous silica and largely crystalline hafnia", "design": {"dopant": "In", "codopant": "Ge", "share": 75}, "added_cations_1e14_per_cm2": {"Ge": 5.44, "In": 1.81}, "method": "Learned potentials made this structure. NEP89 quenched the two films, and PET-MAD relaxed them, and then, with every mass set to 25 u, melted the middle of the stack at 5000 K, held it at 3200 K for 4.5 ps, cooled it to 1400 K in 9 ps and then to 100 K, and relaxed it. r²SCAN at 500 eV (PAW, Γ point, dipole correction) then relaxed it for up to 12 steps, towards 0.12 eV/Å. Atoms tagged 0 stayed where the potentials put them, and those tagged 2 moved as one body. The undoped stacks' and crystalline oxides' values were calculated beforehand in the DFT code, with the same PAW files. A threshold shift is the vacuum step of a blank, which is the same stack with a layer of HfO₂, less this stack's.", "check_against_measurements": "This method missed its check: for six elements, differences between mean shifts were 0.32 V off, where 0.25 was allowed and predicting no change gives 0.44. That supports a large change's direction, and not its size. The other quantities are unchecked. No measured shift was compared for Ge. No measured shift was compared for In.", "limits": "There is no silicon channel, gate metal or fixed charge, and the layer was put at the interface by hand. The potentials have no explicit long-range electrostatics. PET-MAD's energies favour large dipoles more than r²SCAN's do, so it probably exaggerates differences between layers. The slab's free faces can set its gap. The melt's height is fixed by an assumed volume for each oxide, which the added thickness mostly repeats.", "note": "This is one small glass. Its step scatters from glass to glass by 0.6 to 1.2 V, depending on the layer, so only the mean of many is a prediction. A state's shares are as the DFT code divides it among the atoms, and another division would give other shares.", "zero_of_the_shifts": "The blank only adds HfO₂ to HfO₂, which should shift nothing, yet its vacuum step lies 0.26 ± 0.05 V from that of the stack with no layer, for an unknown cause. So the zero of these shifts is unsure by about that much, and those from the blank were mostly more negative than the measured ones. This layer's mean shift is negative from the blank and positive from the stack with no layer, so the calculation doesn't show which way it moves a threshold.", "threshold_shift_of_all_cells_V": {"mean": -0.107, "standard_error": 0.071, "cells": 124, "mean_from_the_stack_with_no_layer": 0.168}, "r2SCAN": {"vacuum_step_hafnia_less_silica_eV": -2.68, "slab_gap_eV": 3.099, "highest_filled_state_shares": {"O": 0.95, "Si": 0.03, "Hf": 0.0, "In": 0.01, "Ge": 0.0}, "lowest_empty_state_shares": {"O": 0.54, "Si": 0.02, "Hf": 0.08, "In": 0.24, "Ge": 0.12}, "threshold_shift_V": 1.932, "largest_force_left_eV_per_angstrom": 0.08, "dopants": {"Ge": {"effective_coordination_number": 4.17, "oxygen_bond_angstrom": 1.779, "share_of_its_oxygens_on_Si": 0.43, "share_of_its_oxygens_on_Hf": 0.33}, "In": {"effective_coordination_number": 4.05, "oxygen_bond_angstrom": 2.08, "share_of_its_oxygens_on_Si": 0.38, "share_of_its_oxygens_on_Hf": 0.25}}, "Si_O_Si_bridges": 41, "oxygens_on_one_Si": 14, "O_O_bonds": 0}, "structure_from_the_learned_potentials": {"cell_angstrom": [10.5, 10.5, 29.0], "elements": "O Si Si O Si Si O O O O O O O O Si Si O Si O O Si O Si O O O O O O O O O Si Si Si Si O Si O O O O O O O O O Si Si Si O O Si O Si Si Si O O Si O Si O O O O O O O O Si O O O O Hf O Hf Hf O O Hf O O Hf O O O O O O O O O Hf O O O O Hf Hf O Hf Hf Hf O O Hf O Hf O O Hf Hf Hf O Hf O Hf Hf O Hf O O O O O O O O O O O O Hf O O Hf O O Hf Hf O O In O O O O Ge O O Ge O In O Ge O O Ge O O Ge O Ge O O", "tags": "00111101010010011110101010000111100000111001111110000100010111100000100121211221211121122222111212121221122221222221121211111112212111122221121211111111111111111111111", "positions_angstrom": [[3.792, 8.636, 7.648], [7.759, 6.128, 5.915], [9.643, 1.078, 9.379], [4.128, 5.391, 9.867], [10.46, 8.773, 8.903], [2.176, 9.521, 10.999], [2.529, 9.743, 5.719], [0.133, 4.956, 14.022], [0.84, 8.974, 7.522], [9.688, 7.351, 8.977], [9.82, 1.981, 8.05], [0.315, 0.647, 6.03], [0.877, 8.951, 10.219], [5.934, 2.507, 5.624], [5.158, 8.145, 8.389], [7.348, 0.615, 11.34], [5.378, 7.149, 16.096], [3.226, 0.964, 9.064], [2.336, 0.57, 15.136], [5.305, 6.587, 8.007], [1.642, 1.808, 11.188], [7.894, 6.068, 7.526], [5.155, 6.449, 10.631], [7.062, 10.428, 5.579], [6.55, 3.193, 9.686], [6.581, 5.103, 5.467], [7.075, 1.338, 7.776], [5.059, 8.904, 5.341], [7.426, 7.683, 5.506], [5.151, 7.985, 10.004], [2.675, 8.246, 11.827], [6.112, 0.693, 10.302], [7.422, 4.368, 10.494], [0.003, 4.905, 6.054], [1.467, 10.311, 6.803], [2.9, 5.617, 5.848], [6.392, 8.9, 7.646], [5.436, 4.038, 5.932], [6.995, 1.815, 15.751], [4.692, 6.592, 12.149], [8.507, 1.38, 10.499], [0.161, 3.307, 5.9], [8.515, 2.015, 5.728], [7.8, 3.985, 11.988], [1.922, 0.357, 11.944], [0.466, 1.388, 10.195], [2.894, 2.112, 10.176], [6.898, 6.431, 16.12], [6.091, 1.741, 9.032], [7.073, 1.446, 6.158], [10.377, 5.223, 7.652], [4.625, 1.343, 8.356], [3.629, 8.592, 6.012], [8.762, 4.816, 9.657], [6.535, 8.962, 6.007], [9.963, 1.967, 6.43], [4.356, 5.309, 8.272], [2.493, 0.893, 17.817], [9.2, 5.596, 5.332], [2.502, 2.192, 15.425], [3.238, 10.052, 9.88], [3.27, 7.066, 12.756], [9.431, 10.031, 8.927], [1.372, 5.433, 5.38], [4.016, 4.548, 5.261], [2.956, 5.472, 7.473], [5.168, 4.098, 7.547], [2.117, 0.875, 7.877], [1.249, 2.65, 16.3], [3.246, 7.139, 5.44], [9.157, 5.873, 8.505], [7.022, 1.303, 12.788], [4.338, 7.281, 23.739], [7.962, 7.696, 16.335], [0.84, 10.095, 23.694], [6.014, 10.193, 19.591], [4.269, 8.95, 19.998], [0.84, 3.475, 22.204], [4.34, 8.727, 22.217], [9.564, 3.747, 18.05], [6.092, 4.89, 21.723], [2.643, 5.134, 19.568], [7.901, 3.666, 19.979], [3.528, 7.8, 14.179], [4.339, 3.474, 22.207], [7.861, 6.235, 19.959], [9.156, 7.819, 13.62], [6.092, 10.14, 21.733], [0.839, 4.84, 23.679], [7.837, 10.094, 23.694], [7.842, 4.842, 23.68], [2.59, 4.889, 21.724], [7.659, 1.002, 19.548], [9.576, 1.238, 17.941], [2.513, 10.412, 19.718], [7.837, 2.037, 23.735], [2.642, 3.597, 18.258], [7.837, 7.281, 23.738], [6.064, 3.397, 18.143], [6.088, 6.137, 23.309], [7.975, 7.656, 18.498], [4.337, 2.035, 23.738], [0.84, 8.728, 22.22], [0.755, 2.499, 18.219], [7.952, 2.508, 18.236], [2.59, 2.36, 21.922], [9.59, 7.614, 21.928], [7.839, 8.728, 22.218], [9.588, 10.14, 21.738], [6.198, 4.991, 19.537], [6.088, 7.614, 21.926], [2.589, 10.141, 21.735], [9.589, 6.135, 23.31], [9.588, 0.893, 23.318], [2.589, 6.136, 23.309], [0.787, 9.013, 20.095], [9.66, 5.105, 19.619], [0.839, 2.037, 23.734], [9.542, 10.426, 19.578], [6.089, 0.889, 23.316], [2.482, 9.012, 18.252], [0.819, 7.689, 18.495], [0.908, 6.27, 19.95], [3.914, 9.098, 16.403], [0.81, 3.761, 19.993], [6.126, 8.628, 18.283], [9.18, 2.529, 14.329], [9.588, 2.362, 21.924], [4.343, 10.093, 23.691], [9.557, 8.999, 18.157], [4.34, 4.84, 23.68], [2.504, 6.539, 18.001], [4.558, 6.203, 19.39], [0.82, 1.055, 19.779], [4.216, 7.795, 18.134], [9.59, 4.889, 21.722], [6.087, 2.361, 21.923], [7.838, 3.476, 22.205], [2.59, 7.615, 21.927], [4.402, 3.768, 20.072], [4.28, 2.43, 18.433], [2.589, 0.891, 23.317], [7.848, 9.046, 20.097], [0.839, 7.281, 23.738], [8.686, 4.476, 13.742], [6.321, 8.111, 13.806], [9.71, 6.496, 18.101], [7.34, 5.355, 15.06], [7.742, 9.563, 11.703], [2.35, 9.978, 16.542], [6.842, 5.935, 17.705], [0.974, 8.822, 16.331], [4.944, 8.504, 14.913], [4.279, 1.025, 19.87], [9.657, 8.588, 15.466], [4.096, 2.212, 16.145], [7.801, 8.851, 13.29], [5.588, 0.771, 17.742], [1.235, 3.129, 12.004], [5.443, 0.999, 15.999], [8.414, 10.152, 14.497], [2.379, 5.733, 12.828], [1.536, 4.275, 13.31], [5.408, 10.287, 14.776], [7.957, 1.379, 14.276], [6.6, 5.779, 10.522], [2.671, 3.229, 14.205]]}, "structure_after_r2SCAN": {"cell_angstrom": [10.5, 10.5, 29.0], "elements": "O Si Si O Si Si O O O O O O O O Si Si O Si O O Si O Si O O O O O O O O O Si Si Si Si O Si O O O O O O O O O Si Si Si O O Si O Si Si Si O O Si O Si O O O O O O O O Si O O O O Hf O Hf Hf O O Hf O O Hf O O O O O O O O O Hf O O O O Hf Hf O Hf Hf Hf O O Hf O Hf O O Hf Hf Hf O Hf O Hf Hf O Hf O O O O O O O O O O O O Hf O O Hf O O Hf Hf O O In O O O O Ge O O Ge O In O Ge O O Ge O O Ge O Ge O O", "tags": "00111101010010011110101010000111100000111001111110000100010111100000100121211221211121122222111212121221122221222221121211111112212111122221121211111111111111111111111", "positions_angstrom": [[3.792, 8.636, 7.648], [7.759, 6.128, 5.915], [9.638, 1.057, 9.361], [4.143, 5.376, 9.867], [10.449, 8.763, 8.887], [2.172, 9.471, 10.975], [2.529, 9.743, 5.719], [0.198, 4.821, 14.078], [0.84, 8.974, 7.522], [9.674, 7.348, 8.985], [9.82, 1.981, 8.05], [0.315, 0.647, 6.03], [0.855, 8.934, 10.21], [5.934, 2.507, 5.624], [5.158, 8.145, 8.389], [7.359, 0.574, 11.324], [5.378, 6.94, 15.988], [3.229, 0.941, 9.058], [2.43, 0.377, 15.001], [5.305, 6.587, 8.007], [1.635, 1.739, 11.18], [7.894, 6.068, 7.526], [5.182, 6.425, 10.617], [7.062, 10.428, 5.579], [6.546, 3.179, 9.677], [6.581, 5.103, 5.467], [7.075, 1.338, 7.776], [5.059, 8.904, 5.341], [7.426, 7.683, 5.506], [5.177, 7.969, 10.007], [2.656, 8.166, 11.772], [6.114, 0.68, 10.302], [7.44, 4.337, 10.474], [0.003, 4.905, 6.054], [1.467, 10.311, 6.803], [2.9, 5.617, 5.848], [6.392, 8.9, 7.646], [5.436, 4.038, 5.932], [7.076, 1.616, 15.778], [4.696, 6.54, 12.131], [8.512, 1.352, 10.495], [0.161, 3.307, 5.9], [8.515, 2.015, 5.728], [7.84, 3.902, 11.95], [1.918, 0.292, 11.941], [0.466, 1.317, 10.187], [2.891, 2.07, 10.19], [6.89, 6.206, 16.004], [6.092, 1.73, 9.027], [7.073, 1.446, 6.158], [10.377, 5.223, 7.652], [4.625, 1.343, 8.356], [3.629, 8.592, 6.012], [8.773, 4.802, 9.646], [6.535, 8.962, 6.007], [9.963, 1.967, 6.43], [4.356, 5.309, 8.272], [2.522, 0.62, 17.695], [9.2, 5.596, 5.332], [2.564, 1.997, 15.306], [3.235, 10.021, 9.867], [3.258, 6.989, 12.697], [9.412, 10.016, 8.904], [1.372, 5.433, 5.38], [4.016, 4.548, 5.261], [2.956, 5.472, 7.473], [5.168, 4.098, 7.547], [2.117, 0.875, 7.877], [1.294, 2.404, 16.185], [3.246, 7.139, 5.44], [9.157, 5.873, 8.505], [7.05, 1.238, 12.793], [4.365, 6.995, 23.602], [7.965, 7.454, 16.239], [0.867, 9.809, 23.557], [6.036, 9.928, 19.459], [4.298, 8.67, 19.875], [0.867, 3.19, 22.067], [4.367, 8.441, 22.08], [9.581, 3.471, 17.906], [6.119, 4.604, 21.586], [2.683, 4.863, 19.435], [7.931, 3.385, 19.836], [3.524, 7.724, 14.118], [4.366, 3.189, 22.07], [7.882, 5.956, 19.837], [9.187, 7.7, 13.561], [6.118, 9.854, 21.596], [0.866, 4.555, 23.542], [7.864, 9.809, 23.557], [7.869, 4.556, 23.542], [2.617, 4.603, 21.586], [7.685, 0.716, 19.377], [9.612, 0.96, 17.795], [2.544, 10.113, 19.58], [7.864, 1.751, 23.598], [2.663, 3.322, 18.155], [7.864, 6.996, 23.601], [6.082, 3.125, 18.028], [6.115, 5.851, 23.172], [7.998, 7.38, 18.38], [4.364, 1.749, 23.6], [0.867, 8.443, 22.083], [0.774, 2.222, 18.085], [7.974, 2.222, 18.049], [2.617, 2.074, 21.785], [9.617, 7.328, 21.791], [7.866, 8.442, 22.081], [9.615, 9.855, 21.601], [6.226, 4.713, 19.402], [6.115, 7.328, 21.79], [2.616, 9.856, 21.598], [9.616, 5.85, 23.172], [9.615, 0.608, 23.182], [2.616, 5.851, 23.172], [0.801, 8.716, 19.951], [9.676, 4.814, 19.481], [0.866, 1.751, 23.597], [9.568, 10.148, 19.425], [6.116, 0.604, 23.179], [2.525, 8.717, 18.129], [0.866, 7.398, 18.345], [0.944, 5.983, 19.805], [3.991, 8.924, 16.325], [0.823, 3.472, 19.869], [6.157, 8.368, 18.18], [9.234, 2.425, 14.334], [9.615, 2.076, 21.787], [4.37, 9.807, 23.554], [9.58, 8.74, 17.969], [4.367, 4.555, 23.543], [2.545, 6.251, 17.863], [4.583, 5.926, 19.265], [0.848, 0.762, 19.64], [4.253, 7.518, 17.987], [9.617, 4.603, 21.585], [6.114, 2.076, 21.786], [7.865, 3.19, 22.068], [2.617, 7.329, 21.79], [4.428, 3.494, 19.953], [4.3, 2.16, 18.327], [2.616, 0.606, 23.18], [7.904, 8.771, 19.967], [0.866, 6.995, 23.601], [8.765, 4.369, 13.668], [6.384, 7.955, 13.755], [9.73, 6.226, 17.991], [7.32, 5.122, 14.954], [7.756, 9.516, 11.67], [2.401, 9.76, 16.388], [6.836, 5.689, 17.586], [1.032, 8.621, 16.192], [4.991, 8.347, 14.819], [4.289, 0.747, 19.766], [9.648, 8.45, 15.435], [4.146, 2.016, 16.053], [7.84, 8.74, 13.224], [5.578, 0.5, 17.641], [1.203, 3.044, 12.011], [5.492, 0.81, 15.909], [8.442, 10.025, 14.466], [2.386, 5.644, 12.8], [1.584, 4.173, 13.302], [5.461, 10.129, 14.671], [8.028, 1.262, 14.249], [6.625, 5.752, 10.542], [2.738, 3.099, 14.146]]}, "run_times": ["melt and quench of 2 cells with the learned potential PET-MAD, 64 runs (167 atoms): 2,345 to 8,513 s each on 4 vCPUs (AMD EPYC, Intel Xeon).", "r²SCAN relaxation, 126 runs (167 atoms): 116 to 744 s each on 16 vCPUs (AMD EPYC, Intel Xeon).", "HSE06 single point, 4 runs (167 atoms): 436 to 985 s each on 16 vCPUs (AMD EPYC, Intel Xeon).", "r²SCAN relaxation (167 atoms): 988 s on 16 vCPUs (Intel Xeon)."]}